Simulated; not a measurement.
{"conductor": "Al (fcc)", "boundary": "Σ33 (118)[1-10] symmetric tilt boundary", "disorientation_deg": 20.1, "series": ["The resistance of grain boundaries in Al (fcc): symmetric tilt about [1-10]", "The resistance of the Σ33 (118)[1-10] symmetric tilt boundary in cubic conductors"], "method": "Landauer transmission at zero bias between two semi-infinite perfect crystals, from plane-wave PAW DFT in our DFT code, in r²SCAN, PBEsol and LAK (the meta-GGA of Lebeda, Aschebrock and Kümmel), all on one structure. The junction's potential comes from a slab of 222 atoms, with about 15 Å or more of each crystal, k-points that span 38 Å or more, a Gaussian smearing of 0.1 eV and no search for lower electronic states. Each crystal's potential comes from a bulk run of its own. The plane waves fade out smoothly around 300 eV in r²SCAN, 300 eV in PBEsol and 570 eV in LAK. The conductance per area, G, is averaged over the electrons' energies at 300 K, with the atoms at rest, and is summed over 392 inequivalent k-points in r²SCAN, which the program refined. With G₁ and G₂ the perfect crystals' ballistic conductances, the specific resistance is 1/G − (1/G₁ + 1/G₂)/2, a formula that takes the arriving electrons' directions to be randomised. 1 fΩ m² is 10⁻¹⁵ Ω m². In r²SCAN, PBEsol and LAK we left out the program's second self-consistent run, at 300 K and on refined k-points.", "structure_found_by": "The clean boundary is flat, ordered and at 0 K. 3,763 trials on interatomic potentials, ranked by the learned potential PET-MAD, proposed its forms. r²SCAN relaxed the best in a periodic bicrystal, whose boundaries are about 19 Å apart, and this is the lowest that ended soundly, or the simplest that ties with it. It was then set between two perfect crystals at r²SCAN's lattice, which were held at the offset of that bicrystal's grains, and r²SCAN relaxed the 25 Å between them again, in a slab with about 7 Å or more of each.", "tests": "On 15 ordered grain boundaries in 11 conductors, 25 Å of each crystal in the slab changed the resistance by at most 0.5%. Relaxing a region about 10 Å thicker around each of those boundaries changed its resistance by at most 2%. As a second code, SIESTA with TBtrans repeated 200 of our smaller ordered boundaries in PBEsol, on the same structures and by the same formula. Of those, 95 had a guest, and 183 were drawn at random. It gave no result on 2 more. Our DFT code's whole resistance differed from SIESTA's by a median 1.3%, and by at most 20%.", "lab_check": "This method missed its lab check. As a share of what measured polycrystals show for each boundary crossed, which is itself uncertain by up to twofold, the median resistance of clean coincidence boundaries was about 90% in Al, 20% in Cu and 20% in Ni. Against less certain measurements it was about 50% in Au and 80% in Mo. Aluminium's coherent twin resisted 9 times as much as in its one measurement, in each of two programs. Earlier studies by this method missed too, as real boundaries in bulk metals resisted more than the calculated ones.", "results": {"r²SCAN": {"specific_resistance_fOhm_m2": 0.33, "conductance_per_fOhm_m2": 0.9847, "perfect_crystal's_ballistic_conductance_per_fOhm_m2": 1.46, "percent_of_channels_reflected": 32.5, "program's_estimate_of_the_k_sum's_error_in_the_conductance_percent": 0.7}, "PBEsol": {"specific_resistance_fOhm_m2": 0.291, "conductance_per_fOhm_m2": 1.062, "perfect_crystal's_ballistic_conductance_per_fOhm_m2": 1.54, "percent_of_channels_reflected": 30.9, "program's_estimate_of_the_k_sum's_error_in_the_conductance_percent": 0.7}, "LAK": {"specific_resistance_fOhm_m2": 0.34, "conductance_per_fOhm_m2": 0.9634, "perfect_crystal's_ballistic_conductance_per_fOhm_m2": 1.43, "percent_of_channels_reflected": 32.7, "program's_estimate_of_the_k_sum's_error_in_the_conductance_percent": 0.7}}, "range_across_methods_as_percent_of_their_mean": 15.4, "resistivity_that_one_such_boundary_across_a_line_every_10_nm_would_add_uOhm_cm": {"r²SCAN": 3.3, "PBEsol": 2.91, "LAK": 3.4}, "copper_calculated_likewise": {"boundary": "Σ33 (118)[1-10] symmetric tilt boundary", "specific_resistance_fOhm_m2": {"r²SCAN": 0.109, "PBEsol": 0.109, "LAK": 0.112}, "this_boundary's_over_that": {"r²SCAN": 3.0, "PBEsol": 2.7, "LAK": 3.0}}, "the_boundary": {"about": "In r²SCAN, for the clean boundary in the periodic bicrystal. A bond joins atoms within 3.41 Å. An atom is disturbed if its neighbours lie, as a root mean square, over a tenth of the shortest bond from their places in either grain.", "lattice_constants_A": [3.995, 3.995, 3.995], "energy_J_m2": 0.616, "excess_volume_A3_per_A2": 0.36, "repeat's_area_A2": 64.8, "the_boundary's_plane_is": "a mirror", "disturbed_atoms_per_nm2": 24.7, "net_bonds_missing_per_nm2": 9.3, "shortest_distances_A": {"bicrystal": {"Al–Al": 2.53}, "bulk": {"Al–Al": 2.82}}}, "its_electrons": {"method": "r²SCAN", "percent_reflected_at_0.15_eV_below_the_Fermi_level_at_it_and_0.15_eV_above": [31, 33, 32]}, "structure": {"repeat_in_the_plane_A": [[2.8246, 0.0, 0.0], [0.0, 22.9476, 0.0]], "lower_crystal": {"fills_the_heights_below_A": 6.327, "vectors_A": [[-2.8246, 0.0, 0.0], [0.0, -22.9476, 0.0], [1.4123, -10.083, 0.2459]], "atoms_A": [["Al", 1.412, 0.0, 9.4]]}, "atoms_between_A": [["Al", 1.412, 6.267, 6.458], ["Al", 0.0, 19.13, 6.701], ["Al", 1.412, 9.049, 6.946], ["Al", 0.0, 21.914, 7.187], ["Al", 1.412, 11.831, 7.428], ["Al", 0.0, 1.745, 7.676], ["Al", 1.412, 14.61, 7.915], ["Al", 0.0, 4.525, 8.161], ["Al", 1.412, 17.389, 8.405], ["Al", 0.0, 7.306, 8.66], ["Al", 1.412, 20.168, 8.897], ["Al", 0.0, 10.092, 9.147], ["Al", 1.412, 0.001, 9.397], ["Al", 0.0, 12.873, 9.644], ["Al", 1.412, 2.787, 9.896], ["Al", 0.0, 15.655, 10.128], ["Al", 1.412, 5.564, 10.377], ["Al", 0.0, 18.431, 10.624], ["Al", 1.412, 8.351, 10.873], ["Al", 0.0, 21.202, 11.105], ["Al", 1.412, 11.135, 11.364], ["Al", 0.0, 1.052, 11.613], ["Al", 1.412, 13.931, 11.854], ["Al", 0.0, 3.838, 12.112], ["Al", 1.412, 16.701, 12.343], ["Al", 0.0, 6.603, 12.581], ["Al", 1.412, 19.459, 12.853], ["Al", 0.0, 9.405, 13.095], ["Al", 1.412, 22.235, 13.294], ["Al", 0.0, 12.204, 13.577], ["Al", 1.412, 2.112, 13.844], ["Al", 0.0, 15.002, 14.081], ["Al", 1.412, 4.886, 14.353], ["Al", 0.0, 17.696, 14.599], ["Al", 1.412, 7.606, 14.777], ["Al", 0.0, 20.491, 15.076], ["Al", 1.412, 10.483, 15.312], ["Al", 0.0, 0.314, 15.464], ["Al", 1.412, 13.336, 15.772], ["Al", 0.0, 3.207, 16.107], ["Al", 1.412, 15.952, 16.476], ["Al", 0.0, 5.852, 16.692], ["Al", 1.412, 18.677, 16.783], ["Al", 0.0, 8.637, 16.876], ["Al", 1.412, 21.605, 17.284], ["Al", 0.0, 11.805, 17.448], ["Al", 1.412, 1.415, 17.535], ["Al", 1.412, 14.113, 18.799], ["Al", 1.412, 4.138, 18.799], ["Al", 0.0, 16.85, 18.799], ["Al", 1.412, 7.041, 18.799], ["Al", 0.0, 19.8, 18.799], ["Al", 1.412, 9.889, 18.799], ["Al", 1.412, 1.415, 20.063], ["Al", 0.0, 11.805, 20.151], ["Al", 1.412, 21.605, 20.315], ["Al", 0.0, 8.637, 20.723], ["Al", 1.412, 18.677, 20.816], ["Al", 0.0, 5.852, 20.907], ["Al", 1.412, 15.952, 21.122], ["Al", 0.0, 3.207, 21.492], ["Al", 1.412, 13.336, 21.827], ["Al", 0.0, 0.314, 22.134], ["Al", 1.412, 10.483, 22.287], ["Al", 0.0, 20.491, 22.523], ["Al", 1.412, 7.606, 22.822], ["Al", 0.0, 17.696, 23.0], ["Al", 1.412, 4.886, 23.246], ["Al", 0.0, 15.002, 23.517], ["Al", 1.412, 2.112, 23.754], ["Al", 0.0, 12.204, 24.021], ["Al", 1.412, 22.235, 24.305], ["Al", 0.0, 9.405, 24.504], ["Al", 1.412, 19.459, 24.746], ["Al", 0.0, 6.603, 25.017], ["Al", 1.412, 16.701, 25.256], ["Al", 0.0, 3.838, 25.486], ["Al", 1.412, 13.931, 25.745], ["Al", 0.0, 1.052, 25.986], ["Al", 1.412, 11.135, 26.235], ["Al", 0.0, 21.202, 26.494], ["Al", 1.412, 8.351, 26.725], ["Al", 0.0, 18.431, 26.975], ["Al", 1.412, 5.564, 27.221], ["Al", 0.0, 15.655, 27.47], ["Al", 1.412, 2.787, 27.703], ["Al", 0.0, 12.873, 27.955], ["Al", 1.412, 0.001, 28.202], ["Al", 0.0, 10.092, 28.451], ["Al", 1.412, 20.168, 28.702], ["Al", 0.0, 7.306, 28.939], ["Al", 1.412, 17.389, 29.194], ["Al", 0.0, 4.525, 29.438], ["Al", 1.412, 14.61, 29.683], ["Al", 0.0, 1.745, 29.922], ["Al", 1.412, 11.831, 30.171], ["Al", 0.0, 21.914, 30.412], ["Al", 1.412, 9.049, 30.653], ["Al", 0.0, 19.13, 30.897], ["Al", 1.412, 6.267, 31.141]], "upper_crystal": {"fills_the_heights_above_A": 31.272, "vectors_A": [[2.8246, 0.0, 0.0], [0.0, 22.9476, 0.0], [-1.4123, 10.083, 0.2459]], "atoms_A": [["Al", 1.412, 0.0, 28.199]]}}, "run_times": ["r²SCAN relaxation between two leads, in our DFT code (156 atoms): 60 s on 32 vCPUs (Intel Xeon).", "r²SCAN transmission in our DFT code (222 atoms): 630 s on 32 vCPUs (AMD EPYC).", "PBEsol transmission in our DFT code (222 atoms): 629 s on 32 vCPUs (AMD EPYC).", "LAK transmission in our DFT code (222 atoms): 1,153 s on 32 vCPUs (AMD EPYC)."]}